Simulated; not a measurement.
{"formula": "YHfRh", "space_group": "C2/m", "property": "magnetic ground state among collinear orders", "method": {"name": "r²SCAN", "program": "dft", "known_error": "On metals with no moment on V to Ni or in an f shell in our tests, it told rightly whether a magnet has a net moment or is an antiferromagnet in 4 of 7, gave moments to 7 of 18 that have no magnetic order, and made weak magnets' moments several times too large. Its competing phases and elements may have used any of our builds. Put on one zero, their energies agreed within 0.13 meV per atom in nine of ten, but about one magnetic run in fifty ended in another state."}, "notes": ["The moments are spins alone, and a site's is that within a sphere whose radius is about 0.4 of its atom's shortest bond.", "The values with spin–orbit coupling rest on a further run, with no atom moved and the spins started along c. All the others leave it out.", "The polarisation is averaged over about 0.1 eV."], "caution": "Some of these results are doubtful; see the notes after them.", "values": {"magnetic_order": "ferromagnetic", "kind_of_order_is_decided_in_this_method": false, "net_moment_μB_per_formula_unit": 0.37, "magnetisation_T": 0.064, "site_moments_μB": {"Y": 0.08, "Hf": 0.04, "Rh": 0.04}, "spin_polarisation_at_fermi_level_percent": 5, "with_spin_orbit": {"net_spin_moment_μB_per_formula_unit": 0.38}, "without_it_on_the_same_k_points": {"net_spin_moment_μB_per_formula_unit": 0.38}, "list_of_orders": [{"order": "parallel spins", "energy_meV_per_magnetic_atom": 0}, {"order": "no moments", "energy_meV_per_magnetic_atom": 3.1}]}, "structure": {"cell": {"a": 11.536, "b": 3.761, "c": 7.565, "beta": 125.21}, "sites": [["Y", "4i", 0.0835, 0, 0.3565], ["Hf", "4i", 0.3293, 0, 0.9267], ["Rh", "4i", 0.3549, 0, 0.3008]], "relaxed_in": "r²SCAN", "starting_structure": "a calculated one from the Open Quantum Materials Database"}, "ground_state": {"method": "r²SCAN", "program": "dft", "energy_above_hull_meV_per_atom": 49}, "notes_on_the_results": {"notes": ["By their coarse meshes of k-points, the list's energies can be several meV off.", "The crystal lies 49 meV per atom above another structure of this formula, one built by analogy with a form of TbRhSb, in space group Pnma.", "The magnetic order is undecided, since the lowest states are too close to rank with confidence. One of them has no moments, and the values are for another. DFT often gives a metal weak moments that the real one lacks, so this one's may not be real.", "No state is clearly lower than this one, of those found from seven collinear starts. The list's distances and energies, per Y or Hf or Rh atom, are from rougher runs with fewer k-points, on the structure relaxed from parallel spins. With the two compared states relaxed and with the full k-points, the best other state lies 1.7 meV per Y or Hf or Rh atom higher. One rougher run, whose opposed spins are slight within the atomic spheres, ended 2.2 meV per Y or Hf or Rh atom above parallel spins, and isn't counted among the other states."]}}